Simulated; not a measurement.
{"fragment": "SiH3SiH2", "formula": "Si2H5", "covered_by": "(EtCp)*, 5 in the cell, or 3.4 a nm²", "abbreviations": {"EtCp": "ethylcyclopentadienyl, C7H9"}, "face": "CoSi₂(111)", "about": "Part of a network of reactions for the thermal atomic layer deposition of CoSi2 on itself. The slab was cut from the crystal at rev-vdW-DF2's lattice (a = 5.349 Å), and is 10.7 Å thick, with its lowest 50% of atoms held and Si outermost. In rev-vdW-DF2 it had the lowest surface energy of 18 endings of 9 low-index faces that aren't polar, each in its smallest cell, at chemical potentials midway between those of the film's equilibria with its two neighbouring solids. In rev-vdW-DF2's tests of this slab with Cl, CO and an adatom, a finer k-mesh than the energies' moved an energy of adsorption by up to 0.02 eV (1.6%), a wider cell (where the site was the same) by 0.01 eV (1.2%), and more held layers by 0.09 eV (7.5%), where the percentages are of those energies' mean size.", "method": "Plane-wave PAW DFT in our DFT code. rev-vdW-DF2 made the structures and vibrations, from starts that learned potentials proposed, and r²SCAN+rVV10, optB88-vdW and RPBE are single points on those structures. optB88-vdW is close kin to rev-vdW-DF2, so their agreement shows little. RPBE has no dispersion, so it binds large fragments too weakly, to the slab and to each other. A star marks what is adsorbed. Energies are electronic, with no zero-point energy unless they say so. PET-MAD ran with D3 dispersion. The slab is Co48Si96, with its lowest 72 atoms held, in a cell of 1.49 nm² by 30 Å, with a dipole correction. Its k-mesh is 2×2 shifted for structures and 3×3 shifted for energies, which are extrapolated from a Gaussian smearing of 0.2 eV. Each energy had a search for lower electronic states. rev-vdW-DF2's also tested for a magnet, and the other methods have spin only where it found one. In a bond or a structure the slab's atoms are marked (s) and the layer's (l), and z is from the slab's highest atom under the layer alone. Atoms count as bonded within 1.22 times the sum of their covalent radii plus 0.1 Å, and hollows of different stacking aren't told apart. Wavenumbers are with the slab held still, so by the reduced mass the stretch of a bond to one of its atoms is too low, by up to about half where that atom is much the lighter. The layer is held still too, so the stretch of a heavy atom's bond to one of its light atoms can be several times too low. The layer's copies are spectators, and whatever the equation names is added to them. Every structure has that same count, which stay whole on the slab but are arranged anew, and its energy is taken against the layer alone, as its own search arranged it, which needn't be the lowest way. What is added can squeeze the spectators into the rest of a small cell, which can cost more than on a wide face at this coverage. Only a metal atom that is added, bare or in a complex, may bond to spectators, and not if one of its ligands is their like. Any other bond to one counts as another species, and so as another step. Whether such a layer would form, or last at a process's temperature, isn't tested here.", "the_layer_alone_in_rev-vdW-DF2": {"copies_by_their_bonds": {"C to 1 Co and 1 Si (×2); C to 1 Si": 1, "C to 1 Co and 1 Si; C to 1 Si (×2)": 1, "C to 1 Co; C to 1 Co and 1 Si; C to 1 Si": 1, "C to 1 Co; C to 1 Si (×2)": 1, "C to 1 Si": 1}}, "known_errors": ["Against 9 binding energies of H, O and small molecules on Ru, Rh and Ir, derived from measurements, the mean absolute error was 0.33 eV (29% of the mean size) in rev-vdW-DF2, 0.49 (43%) in r²SCAN+rVV10, 0.33 (29%) in optB88-vdW and 0.29 (25%) in RPBE. In rev-vdW-DF2, all of them were too strong. RPBE's error is mostly that of NH₃ and two alkanes, which it binds too weakly or not at all. In rev-vdW-DF2, 7 differences between them of over 0.2 eV (0.61 on average) were 25% off, and 100% had the right sign. So rev-vdW-DF2 missed our pass mark (0.2 eV and 25%, with differences under 50% off and 85% right in sign). Trends between faces are barely tested. No measured case had a halogen, a precursor or a large ligand, or was on Mo or a compound.", "That check is of clean faces. Among spectators only two values were checked, water's binding among O on Ru and CO's barrier to burning among O on Rh (with 0.44 of a layer, against the measured 0.5), and the mean absolute error was 0.18 eV (20% of the mean size) in rev-vdW-DF2, 0.33 (37%) in r²SCAN+rVV10, 0.18 (21%) in optB88-vdW and 0.27 (30%) in RPBE. These are too few for a pass.", "A lower arrangement may exist. A fragment that is no step's reactant has seldom had such a start.", "Of 161 random states and tops on covered faces, a search twice as long from another seed found one lower by over 0.1 eV for 29 (18%), by 1.12 eV at most, and only a higher one for 25. It found one for 1 of the 2 that had none.", "In 14 random cases with no spin in the narrower cells, VASP's r²SCAN+rVV10 gave the saddles' heights over their two ends within 0.008 eV of this program's on average (1.0% of their mean size), and 0.04 eV at worst."], "search": "The learned potential PET-MAD relaxed 68 starts, and then 48 changes to the lowest. Some were set aside, as a spectator rose out of contact with the slab (6 starts); it bonded to a spectator (5 starts); two spectators came within bonding distance (4 starts); it broke up (1 start); a spectator broke up (1 start). Another learned potential relaxed the lowest again. DFT relaxed 4 of the proposed structures.", "reaction": "2 SiH4(g) → SiH3SiH2* + 1.5 H2(g)", "its_energy_eV": {"covered": {"rev-vdW-DF2": -0.21, "r²SCAN+rVV10": -0.29, "optB88-vdW": -0.24, "RPBE": 0.56, "range": "0.85 eV, 262% of their mean size (0.08 eV without RPBE)", "signs": "differ, but only by RPBE's"}, "clean": {"rev-vdW-DF2": -1.31, "r²SCAN+rVV10": -1.72, "optB88-vdW": -1.04, "RPBE": -0.53}}, "rise_from_the_clean_face_eV": {"rev-vdW-DF2": 1.1, "r²SCAN+rVV10": 1.44, "optB88-vdW": 0.81, "RPBE": 1.1, "range": "0.63 eV, 57% of their mean size (0.63 eV without RPBE)", "signs": "agree"}, "in_rev-vdW-DF2": {"bonded": "Si to 1 Co and 2 Si; H to 1 Si", "bonded_on_the_clean_face": "Si to 1 Co and 1 Si (×2); H to 1 Co and 1 Si", "bonds_to_the_slab_Å": {"Si1–Co(s)": [2.27], "Si1–Si(s)": [2.48, 2.79], "H2–Si(s)": [1.71]}, "own_bonds_Å": {"Si1–H2": 1.72, "Si1–H3": 1.5, "Si1–Si4": 2.38, "Si4–H5": 1.49, "Si4–H6": 1.5, "Si4–H7": 1.5}, "bader_charge_e": -0.3, "bader_charges_e": {"Si1": 1.0, "H2": -0.67, "H3": -0.63, "Si4": 1.95, "H5": -0.65, "H6": -0.64, "H7": -0.66}, "work_function_eV": {"the_layer_alone": 3.71, "with_it": 3.84}, "wavenumbers_cm-1": "90 116 161 216 223 296 401 439 476 516 705 749 837 895 928 962 1343 2093 2112 2133 2150", "to_the_nearest_spectators_Å": ["H2–H(l) 2.22", "Si1–H(l) 2.54", "H3–C(l) 2.57"], "structure_Å": "Si1 0.00 0.00 1.50; H2 0.34 -1.68 1.48; H3 1.46 0.31 1.69; Si4 -0.49 -0.20 3.82; H5 -1.76 -0.85 4.25; H6 -0.36 1.15 4.46; H7 0.64 -1.04 4.34; Co(s) -0.80 0.24 -0.60; Si(s) 0.34 -1.75 -0.22; Si(s) 0.30 2.21 -0.17; H(l) 1.83 -3.30 1.74; H(l) -2.40 -0.67 2.02; C(l) 4.02 0.16 1.84"}, "notes": ["Some of the clean face's values are from a cell of another width."], "notes_on_the_results": {"doubts": ["SiH3SiH2* on the clean face is 0.34 eV higher in rev-vdW-DF2 in the lowest pose found with no bond past the usual limit."]}, "run_times": ["a search for a fragment's layers with the learned potential PET-MAD (272 atoms): 11,290 s on 16 vCPUs (AMD EPYC).", "anneals by molecular dynamics, and relaxations with a learned potential, and not DFT (224 atoms): 123 s on one shared H100.", "relaxations with a learned potential, and not DFT, 2 runs (224 to 231 atoms): 2 s each on one shared H100.", "rev-vdW-DF2 relaxation of a slab in our DFT code, 8 runs (224 to 231 atoms): 276 to 1,498 s each on 16 vCPUs (AMD EPYC, Intel Xeon).", "rev-vdW-DF2 single point on a slab in our DFT code, with a search for lower electronic states, 3 runs (224 to 231 atoms): 294 to 541 s each on 32 vCPUs (AMD EPYC, Intel Xeon).", "a search for a fragment's poses with the learned potential PET-MAD (151 atoms): 400 s on 16 vCPUs (Intel Xeon).", "a search for a fragment's poses among spectators with the learned potential PET-MAD (231 atoms): 3,673 s on 16 vCPUs (Intel Xeon).", "r²SCAN+rVV10 single point on a slab in our DFT code, with a search for lower electronic states, 2 runs (224 to 231 atoms): 214 to 232 s each on 32 vCPUs (AMD EPYC).", "optB88-vdW single point on a slab in our DFT code, with a search for lower electronic states, 2 runs (224 to 231 atoms): 59 to 71 s each on 32 vCPUs (AMD EPYC).", "RPBE single point on a slab in our DFT code, with a search for lower electronic states, 2 runs (224 to 231 atoms): 40 to 73 s each on 32 vCPUs (AMD EPYC, Intel Xeon).", "rev-vdW-DF2 single point on a slab in our DFT code, with a search for lower electronic states (224 atoms): 77 s on 16 vCPUs (Intel Xeon).", "rev-vdW-DF2 force constants of an adsorbate by finite differences in our DFT code, 2 runs (231 atoms): 567 to 816 s each on 16 vCPUs (AMD EPYC, Intel Xeon)."]}